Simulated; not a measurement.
{"formula": "C28H18N4O8Zn2", "space_group": "P-1", "property": "relaxed structure and formation energy", "method": {"name": "r²SCAN+rVV10", "program": "dft", "known_error": "On molecular and organic crystals with hydrogen in our tests, none with a Hubbard U, it put 14 formation energies 0.1 eV per atom below their measured enthalpies, and made volumes 5% too small, on average. Its competing phases and elements may have used one too. Put on one zero, their energies agreed within 0.13 meV per atom in nine of ten, but about one magnetic run in fifty ended in another state."}, "notes": ["The hull is built from a list of measured and predicted phases of these elements, in the same method. Most of those were relaxed by a learned potential and then loosely by DFT, which in a few left the potential's cell as it was.", "The formation energy leaves out zero-point energy, which matters with so much hydrogen.", "An organic compound can lie far above the hull and still keep, since its bonds change only over high barriers.", "The groups are judged by their atoms' distances, and leave out bonds to metals.", "A label such as N1 counts that element's sites, in the structure's order.", "The formation energy is relative to N₂ molecules, H₂ molecules, hcp Zn, graphite and O₂ molecules.", "Our list of phases has no other structure of this formula, so none was compared.", "The gap in r²SCAN+rVV10 is typically 20 to 30% too narrow, by our tests."], "caution": "Some of these results are doubtful; see the notes after them.", "values": {"formation_energy_eV_per_atom": -0.298, "energy_above_hull_meV_per_atom": 201, "cohesive_energy_eV_per_atom": 5.35, "band_gap_eV": 3.23, "gap_is_direct": false, "least_direct_gap_eV": 3.25, "density_g_per_cm3": 1.84, "volume_Å3_per_atom": 10.08, "magnetic_order": "none", "covalent_groups_of_non_metals_per_formula_unit": {"C12H10N4": 1, "C8H4O4": 2}, "dimensions_of_bonding": 3, "is_polar": false, "nearest_neighbours_Å": {"H–C": 1.07, "C–O": 1.24, "N–C": 1.32, "C–C": 1.36, "Zn–O": 1.92}, "neighbours": {"N1": "3 C (1 at 1.35, 1 at 1.38 and 1 at 1.42 Å)", "N2": "2 C at 1.32 and 1.38 Å (107° apart) and 1 Zn at 1.98 Å", "H1, H2, H3, H4, H5, H6, H7, H8 and H9": "1 C at 1.07 to 1.08 Å", "Zn": "3 O (1 at 1.92, 1 at 1.95 and 1 at 1.98 Å) and 1 N at 1.98 Å [ZnO₃N tetrahedron, angles 96 to 119°]", "C1": "1 H at 1.08 Å and 2 N at 1.32 and 1.35 Å (N–C–N 110°)", "C2 and C4": "1 H at 1.07 to 1.08 Å, 1 C at 1.36 Å and 1 N at 1.38 Å (C–C–N 106 to 109°)", "C3, C6, C8, C10, C12 and C14": "1 H at 1.08 Å and 2 C at 1.38 to 1.40 Å (C–C–C 119 to 121°)", "C5 and C13": "3 C at 1.39 to 1.50 Å", "C7 and C11": "2 O at 1.24 to 1.29 Å (123 to 125° apart) and 1 C at 1.49 to 1.50 Å", "C9": "2 C at 1.39 Å and 1 N at 1.42 Å", "O1": "1 C at 1.24 Å", "O2, O3 and O4": "1 C at 1.27 to 1.29 Å and 1 Zn at 1.92 to 1.98 Å (C–O–Zn 115 to 126°)"}, "shortest_distances_of_other_pairs_Å": {"Zn–Zn": 3.78}, "lowest_mixture_of_other_formulas": [{"formula": "C", "share_of_atoms": 0.442}, {"formula": "(NH4)2CO3·H2O", "space_group": "Pnma", "share_of_atoms": 0.283, "formation_energy_eV_per_atom": -0.855, "structure_is_from": "OQMD"}, {"formula": "NH3·H2O", "space_group": "Pbca", "share_of_atoms": 0.117, "formation_energy_eV_per_atom": -0.675}, {"formula": "NH4CH2O2N", "space_group": "Ibam", "share_of_atoms": 0.092, "formation_energy_eV_per_atom": -0.731, "structure_is_from": "the Materials Project"}, {"formula": "ZnO", "space_group": "P6_3mc", "share_of_atoms": 0.067, "formation_energy_eV_per_atom": -1.665, "structure_is_from": "the Materials Project"}], "energy_above_that_mixture_meV_per_atom": 201}, "structure": {"cell": {"a": 6.819, "b": 7.953, "c": 11.539, "alpha": 100.33, "beta": 96.25, "gamma": 97.45}, "sites": [["N", "2i", 0.1418, 0.394, 0.3458], ["N", "2i", 0.1293, 0.5855, 0.7683], ["H", "2i", 0.0732, 0.641, 0.3168], ["H", "2i", 0.0958, 0.1163, 0.33], ["H", "2i", 0.0717, 0.7348, 0.0709], ["H", "2i", 0.1356, 0.9965, 0.4838], ["H", "2i", 0.204, 0.6407, 0.5383], ["H", "2i", 0.244, 0.8571, 0.8132], ["H", "2i", 0.2852, 0.8494, 0.3144], ["H", "2i", 0.3345, -0.0061, 0.1056], ["H", "2i", 0.479, 0.2642, 0.3242], ["Zn", "2i", 0.342, 0.4881, 0.853], ["C", "2i", 0.0336, 0.5026, 0.2994], ["C", "2i", 0.0414, 0.2276, 0.3054], ["C", "2i", 0.0413, 0.8518, 0.0413], ["C", "2i", 0.1269, 0.7574, 0.7646], ["C", "2i", 0.1467, 0.144, 0.0187], ["C", "2i", 0.1876, -0.0045, 0.0597], ["C", "2i", 0.3008, 0.3009, 0.0432], ["C", "2i", 0.2953, 0.998, 0.4908], ["C", "2i", 0.324, 0.4463, 0.4243], ["C", "2i", 0.3342, 0.5799, 0.5217], ["C", "2i", 0.3262, 0.1899, 0.6911], ["C", "2i", 0.3784, 0.9151, 0.3961], ["C", "2i", 0.416, 0.0848, 0.5951], ["C", "2i", 0.4885, 0.3656, 0.4019], ["O", "2i", 0.1429, 0.1718, 0.6907], ["O", "2i", 0.2643, 0.4319, 1.0012], ["O", "2i", 0.4614, 0.2976, 0.1084], ["O", "2i", 0.4536, 0.301, 0.7674]], "relaxed_in": "r²SCAN+rVV10", "before_relaxation": {"source": "a measured one from the Crystallography Open Database", "space_group": "P-1", "cell": {"a": 6.971, "b": 8.078, "c": 11.903, "alpha": 102.68, "beta": 99.68, "gamma": 96.32}, "sites": [["N", "2i", 0.1344, 0.3937, 0.3458], ["N", "2i", 0.1388, 0.5861, 0.7678], ["H", "2i", 0.0627, 0.6176, 0.3157], ["H", "2i", 0.0706, 0.1298, 0.3186], ["H", "2i", 0.0812, 0.77, 0.0751], ["H", "2i", 0.1647, 0.9974, 0.4793], ["H", "2i", 0.2324, 0.631, 0.5384], ["H", "2i", 0.2342, 0.8463, 0.8075], ["H", "2i", 0.2905, 0.8506, 0.3283], ["H", "2i", 0.3175, 0.0064, 0.0985], ["H", "2i", 0.4657, 0.2797, 0.3339], ["Zn", "2i", 0.3493, 0.4863, 0.8534], ["C", "2i", 0.026, 0.4994, 0.3006], ["C", "2i", 0.0318, 0.2303, 0.3028], ["C", "2i", 0.0482, 0.8623, 0.045], ["C", "2i", 0.1358, 0.7556, 0.7666], ["C", "2i", 0.1423, 0.1416, 0.0133], ["C", "2i", 0.19, 0.0038, 0.0587], ["C", "2i", 0.2933, 0.2956, 0.03], ["C", "2i", 0.3, 0.9988, 0.488], ["C", "2i", 0.3218, 0.448, 0.4252], ["C", "2i", 0.3405, 0.5783, 0.5231], ["C", "2i", 0.3411, 0.1976, 0.6871], ["C", "2i", 0.3756, 0.9108, 0.3976], ["C", "2i", 0.423, 0.09, 0.5924], ["C", "2i", 0.4799, 0.3684, 0.4008], ["O", "2i", 0.1639, 0.178, 0.6847], ["O", "2i", 0.2486, 0.4127, 0.9812], ["O", "2i", 0.457, 0.3004, 0.0942], ["O", "2i", 0.4684, 0.3112, 0.7643]]}}, "measured": ["Measured at an unlisted temperature: a = 6.971 Å, b = 8.078 Å, c = 11.903 Å, α = 102.68°, β = 99.68° and γ = 96.32° (Diao et al., Acta Crystallographica C, 2009; COD 2016957). The relaxed volume is 5.1% smaller. In the measured cell, the relaxed fractional coordinates put every atom within 0.28 Å of its measured place."], "notes_on_the_results": {"notes": ["DFT reaches this structure both by itself and after a learned potential has taken the relaxation's first steps. No distortion of lower symmetry was looked for, except any that an order of spins or orbitals brings, so the crystal may be unstable against one.", "Its volume ends 5% smaller than in the measured structure from which it began.", "No moments survive from a start with parallel spins.", "The band gap is indirect, from a point near k = (0.25, 0.07, −0.19) to the zone-boundary point k = (0.5, 0, −0.5). At their nearest, the two edges' k-points lie 0.27 Å⁻¹ apart. The least direct gap lies at the zone-boundary point k = (0.5, 0, −0.5). Here k is in the reciprocal axes of the conventional cell."]}, "run_times": {"relaxation_and_ground_state": ["The learned potential PET-MAD, first guess at the structure, which DFT may not use (60 atoms): 44 s on 4 vCPUs (AMD EPYC).", "r²SCAN+rVV10 single point, 3 runs (60 atoms): from 17 s (18 k-points, spin-polarised) to 24 s (72 k-points) on 16 vCPUs (AMD EPYC), summing to 61 s.", "r²SCAN+rVV10 relaxation, 3 runs (60 atoms): from 14 s (18 k-points, 2 steps) to 34 s (18 k-points, 14 steps) on 16 vCPUs (AMD EPYC), summing to 80 s.", "r²SCAN+rVV10 single point with band energies, 3 runs (60 atoms, 18 k-points): from 14 s (bands at 15 k-points) to 40 s (bands at 95 k-points) on 16 vCPUs (AMD EPYC), summing to 74 s.", "Together these used 60 vCPU-minutes."]}}